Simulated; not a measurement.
{"material": "amorphous Ti₂Y₂O₇ on Si", "family": "amorphous insulators on silicon, germanium and other cubic channels", "design": {"channel": "Si", "host": "Ti", "guest": "Y", "share": 0.5, "nitrogen": 0}, "what": "one periodic stack of amorphous Ti₂Y₂O₇ and Si(001), with two interfaces", "formula": "Ti20Y20O86Si88", "method": "A stack is periodic, with two abrupt interfaces on Si(001), and has no native oxide, interlayer, hydrogen or fixed charge. The insulator has just enough extra anions to take the electrons of the faces' cut bonds. The insulator was melted and quenched between the faces by the learned potential PET-MAD, with every mass set to 25 u, under restraints that keep the channel whole, its back bonds free of anions, the anions apart and the film unpolarised. Then r²SCAN relaxed it for up to about eight steps at one k-point, with the channel's inner planes held, and lined up the two sides by the potentials at their atoms. The insulator's edges are medians over 6 cells of the glass alone, which PET-MAD quenched and r²SCAN relaxed. They are from PBE0 with 1/ε∞ of exact exchange, in one snapshot of PET-MAD's zero-point and 300 K vibrations. The channel's edges are HSE06's at r²SCAN's lattice, with the valence edge raised as spin–orbit coupling raises r²SCAN's. The code is our DFT code, but for the channel's lattice and spin–orbit shift and the glass's ε∞, which are VASP's.", "check_against_measurements": {"summary": "This method failed its check, against internal photoemission from one group on 12 channels and photoemission from seven groups on silicon. Between channels, a change in the insulator's conduction edge over the channel's valence edge was 0.68 eV off (root mean square), where 0.5 was allowed and predicting no change gives 0.70. A change of insulator was 0.69 eV off for electrons, against 0.64, and 0.87 for holes, against 0.92. Without silica, both were about twice as far off as predicting no change. Against internal photoemission, the conduction edges of insulators other than silica lay 0.5 eV too low on silicon, on average, and 0.5 eV too high on germanium. Barriers for holes were 0.7 eV too high on average, and Al₂O₃'s and HfO₂'s on silicon 0.9 to 2.3 eV too high. Nine of the alloy channels weren't compared, SiGe among them. The channel's gap, which the barrier for electrons subtracts, is unchecked, as are the density, the permittivity and the bonds.", "properties": {}}, "caveats": ["The potential feels no long-range field, and it sets where the ions near the interface end up, and so the interface's dipole. Melting eight pairs again in r²SCAN moved their mean barriers by up to 0.7 eV, and the standard errors leave that out.", "A stack has a gap if r²SCAN gives it over 0.3 eV at its one k-point. The others are averaged in, and the mean is unsound if they are the majority.", "By our own rule, a cell is partly crystallised if its cations' strongest Bragg peak is over half a perfect crystal's. Glassy ones have 0.15 to 0.4 of it, and some lie between.", "The hybrid's gaps of these glasses can miss those of real films by about 2 eV either way. Silica's is 9.9 eV against a measured 8.9 (Afanas'ev and Stesmans, 2000)."], "against_photoemission": "This very pair wasn't compared. In the check's TiO₂ on Si, the barrier for holes is 1.13 eV above one group's measured value. In the check's Y₂O₃ on Si, the insulator's conduction edge over the channel's valence edge is 0.13 eV below the median of 2 series of measurements (whose values span 0.4 eV), and the barrier for holes is 0.14 eV below the median of 2 series of measurements (whose values span 0.8 eV). This design may miss by another amount.", "this_stack": {"electron_barrier_ev": 0.718, "hole_barrier_ev": 3.386, "r2scan_gap_at_one_k_point_ev": 0.885}, "mean_of_all_stacks": {"electron_barrier_ev": 0.731, "hole_barrier_ev": 3.373, "percent_with_a_gap": 100.0}, "partly_crystallised": false, "strongest_bragg_peak_of_the_cations": 0.39, "mean_atom_of_the_channel_faces": {"bonds_to_insulator_anions": 2.0, "bonds_to_insulator_cations": 0.0, "bonds_along_the_face": 0.0, "share_with_under_four_bonds": 0.0}, "largest_force_left_ev_angstrom": 0.182, "quench_ps": 13.8, "structure_from_learned_potential": {"lattice_angstrom": [[10.88, 0.0, 0.0], [0.0, 10.88, 0.0], [0.0, 0.0, 29.542]], "sites_fractional": [["Si", 0.0157, 0.0213, 0.4625], ["Si", 0.2255, 0.2268, 0.4611], ["Si", 0.0099, 0.5259, 0.4645], ["Si", 0.2342, 0.7224, 0.4609], ["Si", 0.5237, 0.0221, 0.4565], ["Si", 0.7365, 0.2239, 0.4639], ["Si", 0.5251, 0.517, 0.4614], ["Si", 0.7334, 0.7204, 0.4592], ["Si", 0.1167, 0.375, 0.4186], ["Si", 0.3735, 0.1271, 0.4142], ["Si", 0.1255, 0.8736, 0.4182], ["Si", 0.3799, 0.622, 0.4155], ["Si", 0.6294, 0.3701, 0.417], ["Si", 0.8763, 0.1239, 0.415], ["Si", 0.6262, 0.8692, 0.4152], ["Si", 0.8761, 0.6226, 0.4126], ["Si", 0.9985, 0.2517, 0.3692], ["Si", 0.2492, 0.9972, 0.3695], ["Si", 0.001, 0.7531, 0.3691], ["Si", 0.2488, 0.4958, 0.3706], ["Si", 0.4998, 0.2524, 0.369], ["Si", 0.7514, 0.9971, 0.3692], ["Si", 0.4987, 0.7498, 0.3685], ["Si", 0.7497, 0.4961, 0.3686], ["Si", 0.125, 0.125, 0.3222], ["Si", 0.375, 0.375, 0.3222], ["Si", 0.125, 0.625, 0.3222], ["Si", 0.375, 0.875, 0.3222], ["Si", 0.625, 0.125, 0.3222], ["Si", 0.875, 0.375, 0.3222], ["Si", 0.625, 0.625, 0.3222], ["Si", 0.875, 0.875, 0.3222], ["Si", 0.0, 0.0, 0.2762], ["Si", 0.25, 0.25, 0.2762], ["Si", 0.0, 0.5, 0.2762], ["Si", 0.25, 0.75, 0.2762], ["Si", 0.5, 0.0, 0.2762], ["Si", 0.75, 0.25, 0.2762], ["Si", 0.5, 0.5, 0.2762], ["Si", 0.75, 0.75, 0.2762], ["Si", 0.125, 0.375, 0.2302], ["Si", 0.375, 0.125, 0.2302], ["Si", 0.125, 0.875, 0.2302], ["Si", 0.375, 0.625, 0.2302], ["Si", 0.625, 0.375, 0.2302], ["Si", 0.875, 0.125, 0.2302], ["Si", 0.625, 0.875, 0.2302], ["Si", 0.875, 0.625, 0.2302], ["Si", 0.0, 0.25, 0.1841], ["Si", 0.25, 0.0, 0.1841], ["Si", 0.0, 0.75, 0.1841], ["Si", 0.25, 0.5, 0.1841], ["Si", 0.5, 0.25, 0.1841], ["Si", 0.75, 0.0, 0.1841], ["Si", 0.5, 0.75, 0.1841], ["Si", 0.75, 0.5, 0.1841], ["Si", 0.125, 0.125, 0.1381], ["Si", 0.375, 0.375, 0.1381], ["Si", 0.125, 0.625, 0.1381], ["Si", 0.375, 0.875, 0.1381], ["Si", 0.625, 0.125, 0.1381], ["Si", 0.875, 0.375, 0.1381], ["Si", 0.625, 0.625, 0.1381], ["Si", 0.875, 0.875, 0.1381], ["Si", 0.9989, 0.9991, 0.0885], ["Si", 0.2471, 0.2538, 0.0918], ["Si", 0.0, 0.4955, 0.0897], ["Si", 0.2458, 0.7558, 0.0884], ["Si", 0.4927, 0.0023, 0.0936], ["Si", 0.7482, 0.2553, 0.0897], ["Si", 0.4956, 0.5005, 0.0893], ["Si", 0.7561, 0.7448, 0.0926], ["Si", 0.1166, 0.363, 0.0432], ["Si", 0.3637, 0.121, 0.0458], ["Si", 0.1168, 0.8747, 0.0363], ["Si", 0.3676, 0.6259, 0.0423], ["Si", 0.6168, 0.3725, 0.0403], ["Si", 0.8738, 0.1299, 0.0432], ["Si", 0.6201, 0.8701, 0.0535], ["Si", 0.8715, 0.6187, 0.0417], ["Si", 0.9941, 0.2235, 0.9825], ["Si", 0.2212, 0.0301, 0.9914], ["Si", 0.0151, 0.7128, 0.9906], ["Si", 0.2268, 0.5062, 0.9978], ["Si", 0.5139, 0.2097, 0.9992], ["Si", 0.7251, 0.0044, 0.0072], ["Si", 0.514, 0.7477, 0.0016], ["Si", 0.7174, 0.5241, 0.9949], ["O", 0.2924, 0.7612, 0.5099], ["O", 0.6602, 0.9315, 0.8819], ["O", 0.4588, 0.1739, 0.8609], ["O", 0.9938, 0.3502, 0.9542], ["O", 0.707, 0.0803, 0.6494], ["Y", 0.5552, 0.1015, 0.7233], ["O", 0.4197, 0.4536, 0.7284], ["Ti", 0.2005, 0.8113, 0.5597], ["O", 0.1751, 0.0372, 0.6534], ["O", 0.1096, 0.5389, 0.7476], ["O", 0.9664, 0.7292, 0.9374], ["O", 0.406, 0.9372, 0.8529], ["Ti", 0.097, 0.1047, 0.7093], ["Y", 0.3504, 0.3343, 0.901], ["O", 0.2043, 0.6584, 0.8915], ["O", 0.4828, 0.9602, 0.6765], ["O", 0.9007, 0.2205, 0.6553], ["Ti", 0.1029, 0.0673, 0.596], ["O", 0.9548, 0.1595, 0.7517], ["O", 0.0579, 0.7741, 0.5386], ["O", 0.4947, 0.1001, 0.5876], ["O", 0.4512, 0.222, 0.9499], ["Y", 0.6584, 0.7405, 0.9133], ["O", 0.502, 0.8269, 0.9545], ["O", 0.2833, 0.9963, 0.9435], ["O", 0.5022, 0.6471, 0.8766], ["O", 0.6013, 0.815, 0.7899], ["O", 0.9535, 0.246, 0.8409], ["O", 0.2947, 0.4535, 0.9537], ["O", 0.7269, 0.3811, 0.8389], ["Y", 0.1075, 0.3769, 0.8159], ["Y", 0.1348, 0.8432, 0.7876], ["Ti", 0.4249, 0.6397, 0.733], ["O", 0.1364, 0.4815, 0.651], ["Ti", 0.8555, 0.2475, 0.7885], ["O", 0.1402, 0.264, 0.696], ["O", 0.0312, 0.1994, 0.5785], ["Ti", 0.0422, 0.6562, 0.8858], ["O", 0.3695, 0.7998, 0.7425], ["O", 0.1226, 0.792, 0.7109], ["Y", 0.9708, 0.8298, 0.6575], ["O", 0.8884, 0.7301, 0.595], ["Ti", 0.7883, 0.6082, 0.6363], ["O", 0.6147, 0.0962, 0.9854], ["Y", 0.0673, 0.0962, 0.8881], ["O", 0.6806, 0.5391, 0.7773], ["Ti", 0.8252, 0.1171, 0.6936], ["O", 0.74, 0.6371, 0.8556], ["O", 0.1293, 0.6167, 0.4685], ["Y", 0.8729, 0.5883, 0.7991], ["Ti", 0.3412, 0.6308, 0.8542], ["O", 0.4154, 0.861, 0.593], ["Y", 0.4695, 0.0144, 0.916], ["O", 0.2227, 0.9892, 0.5573], ["Y", 0.6284, 0.4113, 0.722], ["O", 0.7358, 0.2358, 0.7274], ["O", 0.7168, 0.1397, 0.808], ["Y", 0.7558, 0.9396, 0.8128], ["O", 0.7701, 0.492, 0.6823], ["O", 0.2259, 0.5119, 0.554], ["O", 0.2959, 0.7545, 0.8177], ["O", 0.1463, 0.9921, 0.8347], ["Ti", 0.7825, 0.0448, 0.9104], ["O", 0.4496, 0.5796, 0.7964], ["O", 0.2849, 0.279, 0.5083], ["O", 0.9706, 0.9685, 0.5992], ["Y", 0.303, 0.8676, 0.6747], ["Ti", 0.3984, 0.9904, 0.5576], ["O", 0.7868, 0.2692, 0.5132], ["Ti", 0.8784, 0.8573, 0.5488], ["O", 0.6225, 0.6452, 0.9837], ["O", 0.7122, 0.9676, 0.7335], ["O", 0.4614, 0.9679, 0.5024], ["O", 0.9539, 0.0002, 0.6951], ["O", 0.9159, 0.3994, 0.7678], ["Ti", 0.3396, 0.4065, 0.5437], ["O", 0.9874, 0.5042, 0.8624], ["O", 0.1987, 0.2366, 0.8661], ["Y", 0.759, 0.4597, 0.5477], ["O", 0.4731, 0.4639, 0.5098], ["Ti", 0.6123, 0.5386, 0.8334], ["O", 0.1158, 0.1314, 0.9716], ["O", 0.5289, 0.2851, 0.7782], ["O", 0.6707, 0.302, 0.5921], ["O", 0.6277, 0.1214, 0.4729], ["O", 0.9705, 0.6283, 0.6712], ["Y", 0.301, 0.1086, 0.8147], ["Ti", 0.1329, 0.6215, 0.6967], ["Y", 0.9606, 0.401, 0.6836], ["O", 0.0067, 0.7345, 0.8325], ["O", 0.7509, 0.7848, 0.667], ["O", 0.1244, 0.1217, 0.4746], ["O", 0.4434, 0.0168, 0.7731], ["Ti", 0.6954, 0.7943, 0.729], ["O", 0.1243, 0.6114, 0.9836], ["Ti", 0.5305, 0.2484, 0.6152], ["O", 0.168, 0.7596, 0.6187], ["Y", 0.0491, 0.5799, 0.5851], ["O", 0.5026, 0.4018, 0.8517], ["O", 0.8886, 0.9972, 0.8674], ["Y", 0.8493, 0.3519, 0.9022], ["Y", 0.2962, 0.3789, 0.6745], ["O", 0.2734, 0.2967, 0.7788], ["O", 0.6713, 0.5906, 0.5966], ["O", 0.9459, 0.9827, 0.5088], ["Y", 0.8277, 0.1484, 0.583], ["O", 0.7485, 0.9532, 0.5686], ["O", 0.773, 0.9339, 0.961], ["Y", 0.6159, 0.9078, 0.6255], ["O", 0.8301, 0.7657, 0.7618], ["O", 0.5042, 0.266, 0.676], ["Ti", 0.4016, 0.3982, 0.7914], ["O", 0.6948, 0.1897, 0.8955], ["O", 0.5711, 0.67, 0.7094], ["Ti", 0.6072, 0.246, 0.8422], ["O", 0.8857, 0.4772, 0.6048], ["O", 0.7998, 0.7694, 0.5045], ["O", 0.3093, 0.629, 0.6855], ["O", 0.9053, 0.1487, 0.9384], ["O", 0.6427, 0.6059, 0.4783], ["O", 0.391, 0.3471, 0.602], ["O", 0.7516, 0.4874, 0.9436], ["Ti", 0.4429, 0.8651, 0.7998], ["O", 0.947, 0.5077, 0.5142], ["O", 0.2797, 0.4704, 0.8405], ["O", 0.1961, 0.0257, 0.7464]]}, "structure_after_r2scan": {"lattice_angstrom": [[10.88, 0.0, 0.0], [0.0, 10.88, 0.0], [0.0, 0.0, 29.542]], "sites_fractional": [["Si", 0.014, 0.0239, 0.4605], ["Si", 0.2272, 0.2226, 0.4609], ["Si", 0.0139, 0.5263, 0.4644], ["Si", 0.2296, 0.7288, 0.4629], ["Si", 0.5284, 0.02, 0.4572], ["Si", 0.7337, 0.2277, 0.4634], ["Si", 0.5249, 0.5172, 0.4626], ["Si", 0.7304, 0.7239, 0.4602], ["Si", 0.1197, 0.3744, 0.4193], ["Si", 0.3752, 0.1233, 0.4151], ["Si", 0.1228, 0.8738, 0.4176], ["Si", 0.3793, 0.6274, 0.4183], ["Si", 0.6267, 0.3722, 0.4168], ["Si", 0.8745, 0.1284, 0.4146], ["Si", 0.6272, 0.8699, 0.4144], ["Si", 0.8773, 0.6259, 0.4146], ["Si", 0.0001, 0.2533, 0.3689], ["Si", 0.2494, 0.9966, 0.3694], ["Si", 0.0002, 0.7526, 0.3686], ["Si", 0.2505, 0.4981, 0.3714], ["Si", 0.4991, 0.2507, 0.369], ["Si", 0.7524, 0.9983, 0.3687], ["Si", 0.4983, 0.7499, 0.3686], ["Si", 0.7508, 0.4983, 0.3692], ["Si", 0.125, 0.125, 0.3222], ["Si", 0.375, 0.375, 0.3222], ["Si", 0.125, 0.625, 0.3222], ["Si", 0.375, 0.875, 0.3222], ["Si", 0.625, 0.125, 0.3222], ["Si", 0.875, 0.375, 0.3222], ["Si", 0.625, 0.625, 0.3222], ["Si", 0.875, 0.875, 0.3222], ["Si", 0.0, 0.0, 0.2762], ["Si", 0.25, 0.25, 0.2762], ["Si", 0.0, 0.5, 0.2762], ["Si", 0.25, 0.75, 0.2762], ["Si", 0.5, 0.0, 0.2762], ["Si", 0.75, 0.25, 0.2762], ["Si", 0.5, 0.5, 0.2762], ["Si", 0.75, 0.75, 0.2762], ["Si", 0.125, 0.375, 0.2302], ["Si", 0.375, 0.125, 0.2302], ["Si", 0.125, 0.875, 0.2302], ["Si", 0.375, 0.625, 0.2302], ["Si", 0.625, 0.375, 0.2302], ["Si", 0.875, 0.125, 0.2302], ["Si", 0.625, 0.875, 0.2302], ["Si", 0.875, 0.625, 0.2302], ["Si", 0.0, 0.25, 0.1841], ["Si", 0.25, 0.0, 0.1841], ["Si", 0.0, 0.75, 0.1841], ["Si", 0.25, 0.5, 0.1841], ["Si", 0.5, 0.25, 0.1841], ["Si", 0.75, 0.0, 0.1841], ["Si", 0.5, 0.75, 0.1841], ["Si", 0.75, 0.5, 0.1841], ["Si", 0.125, 0.125, 0.1381], ["Si", 0.375, 0.375, 0.1381], ["Si", 0.125, 0.625, 0.1381], ["Si", 0.375, 0.875, 0.1381], ["Si", 0.625, 0.125, 0.1381], ["Si", 0.875, 0.375, 0.1381], ["Si", 0.625, 0.625, 0.1381], ["Si", 0.875, 0.875, 0.1381], ["Si", 0.9981, 0.0004, 0.0887], ["Si", 0.2529, 0.2491, 0.0932], ["Si", 0.9989, 0.4988, 0.091], ["Si", 0.2473, 0.7563, 0.0887], ["Si", 0.4955, 0.0, 0.0938], ["Si", 0.7486, 0.2541, 0.0898], ["Si", 0.4967, 0.5013, 0.0899], ["Si", 0.7574, 0.744, 0.0927], ["Si", 0.1329, 0.3757, 0.0483], ["Si", 0.3686, 0.1188, 0.046], ["Si", 0.119, 0.8765, 0.0371], ["Si", 0.3754, 0.6318, 0.0428], ["Si", 0.6173, 0.3745, 0.041], ["Si", 0.8774, 0.1342, 0.0424], ["Si", 0.6273, 0.8733, 0.0532], ["Si", 0.8725, 0.6186, 0.0414], ["Si", 0.0232, 0.252, 0.9981], ["Si", 0.2228, 0.033, 0.9929], ["Si", 0.0201, 0.7134, 0.9928], ["Si", 0.2374, 0.5129, 0.9997], ["Si", 0.5157, 0.2119, 0.0001], ["Si", 0.7299, 0.0082, 0.0063], ["Si", 0.5222, 0.7512, 0.002], ["Si", 0.7187, 0.5233, 0.9951], ["O", 0.2719, 0.7846, 0.5125], ["O", 0.6541, 0.9351, 0.8792], ["O", 0.4558, 0.1806, 0.8599], ["O", 0.9907, 0.3478, 0.9588], ["O", 0.6853, 0.1193, 0.6523], ["Y", 0.5611, 0.1215, 0.7275], ["O", 0.3977, 0.4679, 0.7271], ["Ti", 0.1613, 0.8369, 0.5576], ["O", 0.1926, 0.0579, 0.6548], ["O", 0.1151, 0.6016, 0.7529], ["O", 0.9737, 0.7318, 0.9394], ["O", 0.4021, 0.9436, 0.8536], ["Ti", 0.0927, 0.115, 0.7088], ["Y", 0.3527, 0.336, 0.9017], ["O", 0.2121, 0.6582, 0.8936], ["O", 0.4833, 0.9801, 0.6805], ["O", 0.8839, 0.2554, 0.6519], ["Ti", 0.1227, 0.0796, 0.5979], ["O", 0.9405, 0.1639, 0.7474], ["O", 0.0331, 0.7642, 0.5328], ["O", 0.5129, 0.0947, 0.5862], ["O", 0.4521, 0.2223, 0.9504], ["Y", 0.6601, 0.7517, 0.9124], ["O", 0.5037, 0.8316, 0.9552], ["O", 0.2723, 0.0048, 0.9418], ["O", 0.5063, 0.6521, 0.8761], ["O", 0.6009, 0.8235, 0.7895], ["O", 0.9495, 0.2468, 0.8382], ["O", 0.2957, 0.4502, 0.9557], ["O", 0.7343, 0.3821, 0.8364], ["Y", 0.1074, 0.3756, 0.8214], ["Y", 0.1378, 0.8385, 0.7856], ["Ti", 0.4158, 0.6529, 0.7336], ["O", 0.1412, 0.4937, 0.6555], ["Ti", 0.8521, 0.2642, 0.7877], ["O", 0.1324, 0.2746, 0.6976], ["O", 0.0298, 0.2014, 0.582], ["Ti", 0.0492, 0.6584, 0.8879], ["O", 0.3624, 0.8151, 0.7443], ["O", 0.1221, 0.8191, 0.7035], ["Y", 0.9612, 0.8419, 0.6553], ["O", 0.884, 0.7386, 0.5958], ["Ti", 0.7882, 0.6185, 0.6334], ["O", 0.6182, 0.1007, 0.9863], ["Y", 0.0735, 0.0821, 0.8931], ["O", 0.6904, 0.5481, 0.7777], ["Ti", 0.8236, 0.1501, 0.6913], ["O", 0.7444, 0.6382, 0.8571], ["O", 0.135, 0.6141, 0.4726], ["Y", 0.883, 0.5973, 0.8008], ["Ti", 0.3461, 0.6346, 0.8548], ["O", 0.4384, 0.8646, 0.5994], ["Y", 0.4677, 0.0195, 0.916], ["O", 0.2444, 0.0083, 0.5602], ["Y", 0.6196, 0.4367, 0.7198], ["O", 0.7379, 0.2668, 0.728], ["O", 0.7093, 0.1478, 0.8041], ["Y", 0.7559, 0.9492, 0.8116], ["O", 0.7701, 0.5111, 0.6827], ["O", 0.2266, 0.4884, 0.5571], ["O", 0.3007, 0.7579, 0.8188], ["O", 0.1468, 0.9863, 0.8353], ["Ti", 0.7859, 0.0462, 0.9084], ["O", 0.4539, 0.5824, 0.7955], ["O", 0.292, 0.2695, 0.5081], ["O", 0.0267, 0.945, 0.591], ["Y", 0.3135, 0.8787, 0.672], ["Ti", 0.414, 0.9806, 0.5585], ["O", 0.7849, 0.2764, 0.5128], ["Ti", 0.8795, 0.8622, 0.5471], ["O", 0.6286, 0.6483, 0.9826], ["O", 0.7121, 0.9728, 0.7316], ["O", 0.4769, 0.9538, 0.5031], ["O", 0.9519, 0.0327, 0.6794], ["O", 0.9358, 0.4104, 0.769], ["Ti", 0.3473, 0.3928, 0.5447], ["O", 0.9926, 0.5069, 0.8651], ["O", 0.194, 0.2345, 0.8697], ["Y", 0.753, 0.4721, 0.545], ["O", 0.4786, 0.4616, 0.5116], ["Ti", 0.6199, 0.5407, 0.8334], ["O", 0.1181, 0.1403, 0.9788], ["O", 0.5268, 0.303, 0.7764], ["O", 0.6677, 0.3153, 0.5914], ["O", 0.629, 0.1224, 0.475], ["O", 0.9717, 0.6423, 0.6725], ["Y", 0.2935, 0.1114, 0.8155], ["Ti", 0.1354, 0.6446, 0.6957], ["Y", 0.9587, 0.4231, 0.6831], ["O", 0.0133, 0.7368, 0.8353], ["O", 0.7483, 0.7924, 0.668], ["O", 0.1238, 0.1202, 0.4758], ["O", 0.4441, 0.0293, 0.7747], ["Ti", 0.6976, 0.8009, 0.7301], ["O", 0.1286, 0.6112, 0.9858], ["Ti", 0.5449, 0.24, 0.619], ["O", 0.1688, 0.7517, 0.6094], ["Y", 0.0547, 0.5818, 0.5799], ["O", 0.5092, 0.4072, 0.853], ["O", 0.8896, 0.9875, 0.8654], ["Y", 0.8547, 0.3432, 0.9049], ["Y", 0.2946, 0.373, 0.6713], ["O", 0.2693, 0.301, 0.7814], ["O", 0.669, 0.5956, 0.5953], ["O", 0.9413, 0.9845, 0.5065], ["Y", 0.8285, 0.1736, 0.5802], ["O", 0.7806, 0.9728, 0.581], ["O", 0.771, 0.936, 0.9592], ["Y", 0.6199, 0.9314, 0.6303], ["O", 0.8341, 0.7779, 0.7634], ["O", 0.5039, 0.282, 0.6783], ["Ti", 0.3972, 0.4065, 0.7904], ["O", 0.6909, 0.1925, 0.8936], ["O", 0.5664, 0.6732, 0.7124], ["Ti", 0.6074, 0.2517, 0.8424], ["O", 0.8864, 0.49, 0.6038], ["O", 0.7783, 0.7824, 0.5078], ["O", 0.3117, 0.6623, 0.6833], ["O", 0.904, 0.1451, 0.9298], ["O", 0.6456, 0.604, 0.4798], ["O", 0.394, 0.3262, 0.6018], ["O", 0.751, 0.4754, 0.945], ["Ti", 0.4437, 0.8763, 0.8002], ["O", 0.9473, 0.5076, 0.5138], ["O", 0.2843, 0.4729, 0.8416], ["O", 0.1831, 0.0385, 0.7492]]}, "definitions": "The barrier for holes is the channel's valence edge less the insulator's, and that for electrons is the insulator's conduction edge less the channel's. By our own rule, the glass's valence edge passes over one filled level for every 20 anions, which in oxides usually puts it 0.2 to 0.7 eV under the highest, and with nitrogen can put it further. Its conduction edge passes over up to as many empty levels that are spread over fewer than ten atoms.", "run_times": ["r²SCAN and HSE06 on the channel's crystal in our DFT code (8 atoms): 26 s on 16 vCPUs (Intel Xeon).", "melt, quench and vibrations of the glass with PET-MAD, 6 runs (99 atoms): 2,020 to 2,360 s each on 4 vCPUs (AMD EPYC).", "r²SCAN relaxation of the glass in our DFT code, 6 runs (99 atoms): 101 to 805 s each on 16 vCPUs (AMD EPYC, Intel Xeon).", "levels of the glass in our DFT code, once with HSE06 and twice with dielectric-dependent PBE0, 6 runs (99 atoms): 215 to 1,195 s each on 16 vCPUs (AMD EPYC, Intel Xeon).", "melt and quench of the insulator on the channel with PET-MAD, 10 runs (214 atoms): 1,303 to 2,255 s each on 16 vCPUs (AMD EPYC).", "r²SCAN relaxation of the stack in our DFT code, 10 runs (214 atoms): 120 to 254 s each on 16 vCPUs (AMD EPYC, Intel Xeon)."]}